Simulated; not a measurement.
{"formula": "BaGa2SiO6", "space_group": "C2/c", "property": "band gap", "method": {"name": "HSE06, without phonons or spin–orbit coupling, but for the values that name the coupling", "program": "dft", "known_error": "In our tests on crystals other than halides to which it gave 4 to 6 eV, HSE06 missed 14 measured band gaps by 0.4 eV on average, nearly always too narrow, and 28 edges of absorption by as much, either way."}, "notes": ["Coordinates of k are in the reciprocal axes of the conventional cell."], "values": {"band_gap_eV": 4.78, "gap_type": "indirect", "valence_top_at": "zone-boundary point k = (0, 1, 0)", "conduction_bottom_at": "Γ", "least_direct_gap_eV": 4.89, "least_direct_gap_at": "Γ", "band_gap_with_spin_orbit_eV": 4.78}, "structure": {"cell": {"a": 11.17, "b": 9.507, "c": 6.529, "beta": 122.03}, "sites": [["Ba", "4e", 0, 0.1897, 0.25], ["Ga", "8f", 0.2061, 0.44, 0.1369], ["Si", "4e", 0, 0.8074, 0.25], ["O", "8f", 0.0979, 0.2829, 0.9912], ["O", "8f", 0.1001, 0.0936, 0.6992], ["O", "8f", 0.1808, 0.4384, 0.3984]], "relaxed_in": "r²SCAN", "starting_structure": "a calculated one from the Alexandria database"}, "ground_state": {"method": "r²SCAN", "program": "dft", "energy_above_hull_meV_per_atom": 75, "band_gap_eV": 3.58, "magnetic_order": "none"}, "notes_on_the_results": {"notes": ["Spin–orbit coupling doesn't change the gap in r²SCAN on this structure, and so is taken not to change HSE06's."]}, "run_times": {"this_property": ["HSE06 single point with band energies (20 atoms, 18 k-points, bands at 4 k-points): 16 s on 16 vCPUs (AMD EPYC).", "r²SCAN+SOC single point with band energies (20 atoms, 32 k-points, with a search for the band edges over many further k-points): 18 s on 16 vCPUs (AMD EPYC).", "Together these used 9.1 vCPU-minutes.", "Of these, the runs added for a study of the band edges with spin–orbit coupling (methods run: r²SCAN+SOC) used 4.8 vCPU-minutes.", "A calculation may also rest on runs that weren't added for it."]}}